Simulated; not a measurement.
{"formula": "Cr23C6", "space_group": "Fm-3m", "property": "relaxed structure and ground state", "method": {"name": "revPBE", "program": "dft", "in_general": "The crystal is relaxed with density functional theory in a plane-wave PAW code, using revPBE, a GGA functional, with spin. DFT starts from a learned potential's guess (PET-MAD or PET-OMat) where that lies near the starting structure, and from the starting structure too where the guess goes far. A few collinear magnetic orders are tried wherever a moment survives, and the relaxation keeps the starting symmetry unless such an order lowers it. All this is at 0 K, for perfectly ordered crystals, without zero-point energy, spin–orbit coupling, a Hubbard U or long-range dispersion forces."}, "structure": {"cell": {"a": 10.59}, "sites": [["Cr", "4a", 0, 0, 0], ["Cr", "8c", 0.25, 0.25, 0.25], ["Cr", "32f", 0.3814, 0.3814, 0.3814], ["Cr", "48h", 0, 0.1697, 0.1697], ["C", "24e", 0.2768, 0, 0]], "relaxed_in": "revPBE", "starting_structure": "a measured one from the Crystallography Open Database", "before_relaxation": {"space_group": "Fm-3m", "cell": {"a": 10.65}, "sites": [["Cr", "4a", 0, 0, 0], ["Cr", "8c", 0.25, 0.25, 0.25], ["Cr", "32f", 0.3809, 0.3809, 0.3809], ["Cr", "48h", 0, 0.1699, 0.1699], ["C", "24e", 0.2765, 0, 0]]}}, "values": {"volume_Å3_per_atom": 10.24, "density_g_per_cm3": 7.09, "formation_energy_eV_per_atom": -0.051, "band_gap_eV": 0.0, "magnetic_order": "none"}, "measured": ["Measured at an unlisted temperature: a = 10.650 Å (Bowman et al., Acta Crystallographica B 28, 3102, 1972; COD 2107332). The relaxed volume is 1.7% smaller. In the measured cell, the relaxed fractional coordinates put every atom within 0.01 Å of its measured place."], "notes_on_the_results": {"notes": ["Relaxed Cr₂₃C₆: space group Fm-3m, 29 atoms in the primitive cell, 10.24 Å³ per atom, 7.09 g/cm³", "Neighbours: Cr1 has 12 Cr at 2.54 Å [cuboctahedron]. Cr2 has 16 Cr (4 at 2.41 and 12 at 2.91 Å). Cr3 has 3 C at 2.09 Å and 10 Cr (1 at 2.41, 3 at 2.51 and 6 at 2.63 Å). Cr4 has 2 C at 2.13 Å (154° apart) and 12 Cr at 2.40 to 2.91 Å. C has 8 Cr (4 at 2.09 and 4 at 2.13 Å) [CCr₈ square antiprism].", "Formation energy: −0.051 eV per atom, from antiferromagnetic bcc Cr (space group Im-3m) and graphite (space group P6_3/mmc).", "Magnetism: no moments. No lower state came from starting with parallel or opposed spins.", "Band gap (revPBE): none, so it is a metal. The density of states at the Fermi level, averaged over about 0.1 eV, is 0.71 per eV per atom."]}, "run_times": {"this_calculation": ["The learned potential PET-OMat, first guess at the structure, which DFT may not use (29 atoms): 7 s on 4 vCPUs (Intel Xeon).", "revPBE single point, 15 runs (29 atoms): from 8 s (5×5×5 k-mesh, light settings) to 22 s (5×5×5 k-mesh, spin-polarised, light settings) on 4 vCPUs (AMD EPYC), summing to 4.5 min.", "revPBE single point, 5 runs (spin-polarised, light settings): from 19 s to 2.3 min (both of those: 29 atoms, 5×5×5 k-mesh) on 16 vCPUs, summing to 4.9 min.", "revPBE relaxation, 3 runs (29 atoms, 5×5×5 k-mesh): from 25 s (6 steps) to 47 s (spin-polarised, 10 steps) on 16 vCPUs, summing to 1.7 min.", "revPBE single point, 4 runs (29 atoms, 5×5×5 k-mesh, spin-polarised, light settings): 34 to 47 s each on 4 vCPUs (AMD EPYC), summing to 2.5 min.", "revPBE single point with band energies (29 atoms, 6×6×6 k-mesh, bands at 47 k-points): 10 s on 16 vCPUs (AMD EPYC).", "Together these used 2.3 vCPU-hours."]}}